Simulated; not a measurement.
{"formula": "CsHgF6", "space_group": "C2/m", "property": "relaxed structure and formation energy", "method": {"name": "r²SCAN", "program": "our DFT code", "known_error": "On oxides and halides in our tests, it missed measured formation enthalpies by 0.07 eV per atom and volumes by 1% on average. Its competing phases and elements may have used any of our builds. Put on one zero, their energies agreed within 0.13 meV per atom in nine of ten, but about one magnetic run in fifty ended in another state."}, "notes": ["DFT took every step of the relaxation. No distortion of lower symmetry was looked for, except any that an order of spins or orbitals brings, so the crystal may be unstable against one.", "The values with spin–orbit coupling rest on a further run, with no atom moved and the spins started along c. All the others leave it out. In our tests on six compounds, our DFT code and VASP differed by 0.01 eV per atom on average in the coupling's effect on the formation energy.", "The hull is built from a list of measured and predicted phases of these elements, in the same method. Most of those were relaxed by a learned potential and then loosely by DFT, which in a few left the potential's cell as it was.", "A label such as F1 counts that element's sites, in the structure's order.", "The formation energy is relative to bcc Cs, solid Hg and F₂ molecules.", "Our list of phases has no other structure of this formula, so none was compared.", "Its gap is called direct or indirect in the zone of the magnetic cell, which is twice as large as the crystal's primitive cell and folds its bands.", "r²SCAN can choose the wrong magnetic order, or give one to a crystal that really has none."], "caution": "Some of these results are doubtful; see the notes after them.", "values": {"formation_energy_eV_per_atom": -1.428, "energy_above_hull_meV_per_atom": 54, "cohesive_energy_eV_per_atom": 2.23, "band_gap_eV": 0.47, "gap_is_direct": false, "least_direct_gap_eV": 0.54, "density_g_per_cm3": 4.67, "volume_Å3_per_atom": 19.89, "magnetic_order": "antiferromagnetic", "kind_of_order_is_decided_in_this_method": true, "net_moment_μB_per_formula_unit": 0.0, "formation_energy_with_spin_orbit_eV_per_atom": -1.454, "band_gap_with_spin_orbit_eV": 0.46, "dimensions_of_bonding": 3, "is_polar": false, "nearest_neighbours_Å": {"Hg–F": 1.91, "Cs–F": 3.08}, "neighbours": {"Cs": "14 F (8 at 3.08 to 3.19 and 6 at 3.67 to 3.73 Å)", "Hg": "6 F (2 at 1.91 and 4 at 2.03 Å) [HgF₆ octahedron]", "F1": "1 Hg at 1.91 Å and 3 Cs (1 at 3.67 and 2 at 3.73 Å)", "F2": "1 Hg at 2.03 Å and 2 Cs at 3.08 and 3.19 Å"}, "lowest_mixture_of_other_formulas": [{"formula": "CsHgF7", "space_group": "Cm", "share_of_atoms": 0.562, "formation_energy_eV_per_atom": -1.326, "structure_is_by_analogy": true}, {"formula": "Cs2HgF6", "space_group": "P6_3mc", "share_of_atoms": 0.281, "formation_energy_eV_per_atom": -2.024, "structure_is_by_analogy": true}, {"formula": "HgF4", "space_group": "P2_1/c", "share_of_atoms": 0.156, "formation_energy_eV_per_atom": -1.067, "structure_is_from": "our own calculations"}], "energy_above_that_mixture_meV_per_atom": 54}, "structure": {"cell": {"a": 9.315, "b": 6.014, "c": 6.617, "beta": 120.87}, "sites": [["Cs", "2a", 0, 0, 0], ["Hg", "2d", 0, 0.5, 0.5], ["F", "4i", 0.3483, 0, 0.6132], ["F", "8j", 0.1418, 0.2672, 0.7433]], "relaxed_in": "r²SCAN", "before_relaxation": {"source": "a calculated one from the Alexandria database", "space_group": "C2/m", "cell": {"a": 9.234, "b": 6.623, "c": 6.424, "beta": 119.05}, "sites": [["Cs", "2a", 0, 0, 0], ["Hg", "2d", 0, 0.5, 0.5], ["F", "4i", 0.3311, 0, 0.604], ["F", "8j", 0.1366, 0.2838, 0.7544]]}}, "notes_on_the_results": {"notes": ["Started from a learned potential's guess instead, DFT relaxes the crystal into another form, which isn't clearly lower.", "In r²SCAN, a gap as narrow as this crystal's is often half the real one, or less."]}, "run_times": {"relaxation_and_ground_state": ["The learned potential PET-MAD, first guess at the structure, which DFT may not use (8 atoms): 15 s on 4 vCPUs (AMD EPYC).", "Our DFT code, r²SCAN single point, 24 runs: from 6 s (8 atoms, 80 k-points, light settings) to 24 s (16 atoms, 48 k-points, spin-polarised, light settings) on 4 vCPUs (Intel Xeon), summing to 6.0 min.", "Our DFT code, r²SCAN single point, 18 runs (spin-polarised): from 5 s (16 atoms, 40 k-points, light settings) to 22 s (16 atoms, 126 k-points) on 16 vCPUs (Intel Xeon), summing to 3.5 min.", "Our DFT code, r²SCAN relaxation, 7 runs (spin-polarised): from 10 s (8 atoms, 120 k-points, 2 steps) to 49 s (8 atoms, 252 k-points, 27 steps) on 16 vCPUs (Intel Xeon), summing to 2.4 min.", "Our DFT code, r²SCAN single point with band energies, 3 runs (16 atoms, spin-polarised): from 12 s (40 k-points, bands at 14 k-points) to 51 s (126 k-points, bands at 240 k-points) on 16 vCPUs (Intel Xeon), summing to 94 s.", "Our DFT code, r²SCAN+SOC single point with band energies (16 atoms, 40 k-points, bands at 14 k-points): 50 s on 16 vCPUs (Intel Xeon).", "Together these used 2.6 vCPU-hours."]}}